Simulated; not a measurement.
{"formula": "CuGaZrTe3", "space_group": "P2_1/m", "property": "electric field gradients and quadrupole couplings", "method": {"name": "r²SCAN+rVV10", "program": "dft", "known_error": "In our tests on 74 crystals, 83 quadrupole couplings of various elements lay typically 10% from the measured ones, and within 25% four times in five, though small ones can be far off."}, "notes": ["The gradients are for atoms at rest. Vzz is the tensor's principal value of largest size. A coupling is the size of eQVzz/h, for the isotope's tabulated quadrupole moment Q (Stone, IAEA, INDC(NDS)-0833, 2021). A site's number counts its element's sites in the structure's order.", "Spin–orbit coupling is left out, which can move the gradients at and beside Te. In our tests it moved some heavy elements' by next to nothing, and Bi's in Bi₂Se₃ by over half.", "The remaining notes are on the crystal's structure and ground state.", "r²SCAN+rVV10 puts Cu's and Ag's filled d levels too high, so such a compound's gap is typically 0.6 to 1.1 eV too narrow, and can close."], "values": {"sites": {"Cu": {"Vzz_1e21_V_per_m2": 1.65, "asymmetry": 0.31, "Vzz_axis": "at 19° to its shortest bond (to Te)", "isotope": "63Cu", "quadrupole_coupling_size_MHz": 8.76, "highest_NQR_line_MHz": 4.45}, "Ga": {"Vzz_1e21_V_per_m2": -2.26, "asymmetry": 0.62, "isotope": "69Ga", "quadrupole_coupling_size_MHz": 9.36, "highest_NQR_line_MHz": 4.97}, "Zr": {"Vzz_1e21_V_per_m2": -3.13, "asymmetry": 0.03, "isotope": "91Zr", "quadrupole_coupling_size_MHz": 13.3, "highest_NQR_line_MHz": 4.0}, "Te1": {"Vzz_1e21_V_per_m2": 11.4, "asymmetry": 0.2}, "Te2": {"Vzz_1e21_V_per_m2": -8.86, "asymmetry": 0.47}, "Te3": {"Vzz_1e21_V_per_m2": -13.0, "asymmetry": 0.47}}}, "structure": {"cell": {"a": 8.662, "b": 4.022, "c": 9.548, "beta": 106.92}, "sites": [["Cu", "2e", 0.0816, 0.25, 0.0907], ["Ga", "2e", 0.2133, 0.25, 0.7479], ["Zr", "2e", 0.692, 0.25, 0.677], ["Te", "2e", 0.0864, 0.25, 0.3642], ["Te", "2e", 0.5615, 0.25, 0.3479], ["Te", "2e", 0.7605, 0.25, 0.9843]], "relaxed_in": "r²SCAN+rVV10", "starting_structure": "a calculated one from the Alexandria database"}, "ground_state": {"method": "r²SCAN+rVV10", "program": "dft", "energy_above_hull_meV_per_atom": 124, "magnetic_order": "none"}, "notes_on_the_results": {"notes": ["By Löwdin's projections, Cu's d orbitals hold 9.79 electrons, and dxy + dx²−y² − (dxz + dyz)/2 − dz² is +0.03, with z along the axis of Vzz. These counts move charge from anions to cations, so they compare only between sites with like neighbours, and to about 0.03 electron. A positive imbalance makes Vzz more positive, but uneven p orbitals, which aren't counted, often outweigh it.", "The remaining notes are on the crystal's structure and ground state.", "Spin–orbit coupling takes the ground state's density of states at the Fermi level from 0.00 to 0.03 per eV per atom."]}, "run_times": {"this_property": ["r²SCAN+rVV10 single point with electric field gradients (12 atoms, 294 k-points): 23 s on 16 vCPUs (AMD EPYC).", "r²SCAN+rVV10 single point (12 atoms, 294 k-points): 27 s on 16 vCPUs (AMD EPYC).", "Together these used 13 vCPU-minutes."]}}